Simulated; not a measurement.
{"formula": "Pd8AuSb2", "space_group": "Cm", "property": "electric field gradients and quadrupole couplings", "method": {"name": "r²SCAN", "program": "our DFT code", "known_error": "These runs use's own PAW data, which differ from the ground state's."}, "notes": ["The gradients are for atoms at rest. Vzz is the tensor's principal value of largest size. A coupling is the size of eQVzz/h, for the isotope's tabulated quadrupole moment Q (Stone, IAEA, INDC(NDS)-0833, 2021). A site's number counts its element's sites in the structure's order.", "Spin–orbit coupling is left out, which can move the gradients at and beside Au and Sb. In our tests it moved some heavy elements' by next to nothing, and Bi's in Bi₂Se₃ by over half."], "caution": "Some of these results are doubtful; see the notes after them.", "structure": {"cell": {"a": 7.312, "b": 13.495, "c": 4.674, "beta": 126.79}, "sites": [["Pd", "2a", 0, 0, 0], ["Pd", "2a", 0.2413, 0, 0.7371], ["Pd", "4b", 0.068, 0.3659, 0.9456], ["Pd", "4b", 0.2832, 0.1721, 0.1565], ["Pd", "4b", 0.2927, 0.3111, 0.6593], ["Au", "2a", 0.5451, 0, 0.4602], ["Sb", "4b", 0.0172, 0.1566, 0.3819]], "relaxed_in": "r²SCAN", "starting_structure": "a calculated one from the Alexandria database"}, "values": {"sites": {"Pd1": {"Vzz_1e21_V_per_m2": -3.69, "asymmetry": 0.09, "isotope": "105Pd", "quadrupole_coupling_size_MHz": 58.9, "highest_NQR_line_MHz": 17.7}, "Pd2": {"Vzz_1e21_V_per_m2": -3.19, "asymmetry": 0.73, "isotope": "105Pd", "quadrupole_coupling_size_MHz": 50.9, "highest_NQR_line_MHz": 14.1}, "Pd3": {"Vzz_1e21_V_per_m2": 5.98, "asymmetry": 0.47, "isotope": "105Pd", "quadrupole_coupling_size_MHz": 95.4, "highest_NQR_line_MHz": 27.5}, "Pd4": {"Vzz_1e21_V_per_m2": -4.21, "asymmetry": 0.6, "isotope": "105Pd", "quadrupole_coupling_size_MHz": 67.2, "highest_NQR_line_MHz": 19.0}, "Pd5": {"Vzz_1e21_V_per_m2": -4.53, "asymmetry": 0.93, "isotope": "105Pd", "quadrupole_coupling_size_MHz": 72.3, "highest_NQR_line_MHz": 19.3}, "Au": {"Vzz_1e21_V_per_m2": 10.2, "asymmetry": 0.39, "Vzz_axis": "at 69° to its shortest bond (to Pd)", "isotope": "197Au", "quadrupole_coupling_size_MHz": 134, "highest_NQR_line_MHz": 68.9}, "Sb": {"Vzz_1e21_V_per_m2": -6.08, "asymmetry": 0.06, "isotope": "121Sb", "quadrupole_coupling_size_MHz": 79.8, "highest_NQR_line_MHz": 23.9}}}, "ground_state": {"method": "r²SCAN", "program": "our DFT code", "energy_above_hull_meV_per_atom": 53, "magnetic_order": "none"}, "notes_on_the_results": {"notes": ["By Löwdin's projections in our DFT code, Au's d orbitals hold 9.76 electrons, and dxy + dx²−y² − (dxz + dyz)/2 − dz² is −0.04, with z along the axis of Vzz. These counts move charge from anions to cations, so they compare only between sites with like neighbours, and to about 0.03 electron. A positive imbalance makes Vzz more positive, but uneven p orbitals, which aren't counted, often outweigh it.", "The gradient at Pd1, Pd2, Pd3, Pd4 and Pd5 is what is left of large parts that cancel. In our repeats of gradients over 0.3 × 10²¹ V/m² that passed our other checks, our DFT code's and VASP's sizes differed by over a quarter at 3 of 36 sites of Pd.", "The gradient at Au is less sure than the known error says. Those of linear gold(I) were 11 to 38% too small, and those of square-planar gold(III) up to 1.9 mm/s off, most of all where the measured one is near zero.", "At Pd1, Pd2, Pd3, Pd4, Pd5 and Sb, a coarser mesh of k-points may change the gradient by up to a quarter, or by 0.04 × 10²¹ V/m² where it is small.", "Where the asymmetry is near 1, Vzz's sign and axis say little."]}, "run_times": {"this_property": ["Our DFT code, r²SCAN single point with electric field gradients (11 atoms, 1,050 k-points): 2.1 min on 16 vCPUs (Intel Xeon).", "Our DFT code, r²SCAN single point with electric field gradients on a coarser k-mesh as a check (11 atoms, 540 k-points): 3.5 min on 4 vCPUs (Intel Xeon).", "Our DFT code, r²SCAN single point (11 atoms, 540 k-points): 71 s on 16 vCPUs (Intel Xeon).", "Together these used 67 vCPU-minutes."]}}